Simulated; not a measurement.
{"property": "XPS core-level shifts at a defect", "host": "crystalline InGaZnO₄, with Ga and Zn ordered in rows", "formula": "InGaZnO4", "space_group": "P2/m", "defect": "an interstitial F next to an interstitial F", "symbol": "F_i–F_i(-2)", "charge": -2, "series": ["Core-level shifts of F in crystalline InGaZnO₄, with Ga and Zn ordered in rows", "Core-level shifts of the host's atoms around an interstitial guest next to an interstitial F in crystalline InGaZnO₄, with Ga and Zn ordered in rows"], "method": "Every value is calculated by DFT, and not measured, in the plane-wave PAW program VASP 6.6.1. The cell has 168 sites, on a lattice from r²SCAN in our DFT code, with one mean-value k-point, a cutoff of 410 eV, a finer grid for the density than usual and the PAW files F, Ga_d_GW, In_d, O and Zn. The start is the lowest state of this charge in an earlier search of many sites, shapes and spins, in r²SCAN and HSE06. Its relaxation is in the meta-GGA r²SCAN, as a closed shell. That state's bonds, charges and core levels are used to choose at most three atoms, within 5.5 Å of the defect. On that structure, r²SCAN, the screened hybrid HSE06 and the GGA PBEsol give each one's binding energy as the difference of two total energies (ΔSCF), without and with a whole core hole. Its electron leaves the cell, the valence electrons relax, and the atoms and the other core electrons are held. The hole has no spin, and there is no spin–orbit coupling. Such an energy holds a constant of the PAW file, so only its shift is given, from a reference in the same supercell. Our own code aligns each cell with the perfect one by its far atoms' core levels, and takes out the potential of a charged defect's images, as Kumagai and Oba's point charges (Phys. Rev. B 89, 195205) in the crystal's calculated static permittivity. Bader charges are from critic2, with the smooth valence density summed in the whole density's basins, so they can differ from all-electron ones. The warm-ups start from neutral atoms' density, which in a charged cell draws a harmless warning from VASP's mixer (BRMIX).", "definitions": "A positive shift is to a higher binding energy. It's that between two peaks of one sample, with one Fermi level, in the limit of few defects. A defect that moves the Fermi level also moves all the peaks together, which isn't counted. A charged defect's own potential is counted, with no screening by free carriers or by a nearby defect of the other sign. The initial-state part is from the Kohn–Sham core level in the ground state, and the screening part is the rest, which is negative where the electrons screen the hole better than at the reference. The final state is the one that an SCF with a closed shell reached, and there are no satellites, widths or intensities. Few atoms lie beside a dilute defect, so a shift doesn't show that its peak could be seen. A small v is a vacancy.", "lab_check": "This method missed its lab check, whose mark was a mean miss of 25%. On 36 shifts of a host's atom with one or two known bonds changed, r²SCAN's mean miss was 0.63 eV, or 56% of the measured shifts' mean size (59% in HSE06 and 52% in PBEsol). Of the 34 that were measured at 0.3 eV or more, it gave 33 the right sign and 1 almost no shift, but it gave the smaller shift of Si–H in silicon the wrong sign. All are lines of O, C, Si, Ge or As, so no metal's line was checked, and none was measured at a lone defect in a bulk crystal. They are of the same bond at a surface, at an interface or in a film, where its strain, screening and charge differ. Our shift was too large in 13 of the 14 where our defect was charged (mostly O–H), and too small in 15 of the 22 where it was neutral. On 6 shifts between two forms of a guest, mostly in heavily doped or implanted samples, r²SCAN's mean miss was 2.55 eV (89%), with every sign right. Most of that miss is from two shifts in SiO₂ between forms of opposite charge, which it made about 2.5 times too large.", "known_error": "In our tests in r²SCAN, a cell about twice as large moved 35 shifts at 16 charged defects by a mean 0.02 eV (1.5% of their mean size) and at most 0.08, and 12 shifts at 6 neutral ones by a mean 0.04 eV (6%) and at most 0.15, at a deep defect in silicon. A cutoff of 600 eV with harder PAW files for the light elements moved 20 shifts by a mean 0.01 eV (0.7%). Like atoms' core levels in the perfect cells differ by up to 0.04 eV, and mostly by under 0.01, so a shift of under 0.1 eV means little. Searching 61 defects again, with three times the random moves, found a lower state at 7 of their 183 stable charges (4%).", "lines": [{"line": "F 1s", "atom": "F2", "which": "the defect's own F", "neighbours_in_r²SCAN": "1 Ga at 1.87 Å, 2 Zn at 1.99 to 2.18 Å and 2 O at 2.37 to 2.42 Å", "Bader_charge_in_r²SCAN_e": -0.8, "against": "the line of F_O(+1) in the same crystal", "shift_eV": {"r²SCAN": -2.09, "HSE06": -2.15, "PBEsol": -1.9}, "agreement_between_methods": "The three methods agree on the sign. They span 0.25 eV, or 12% of their mean size.", "parts_in_r²SCAN_eV": {"initial_state": -2.51, "screening": 0.42}, "alignment_and_images_included_in_r²SCAN_eV": -0.74, "reference_sites_in_r²SCAN": [{"neighbours": "1 Zn at 2.15 Å, 3 In at 2.29 to 2.31 Å and 1 O at 2.78 Å", "Bader_charge_e": -0.81}]}, {"line": "F 1s", "atom": "F3", "which": "the defect's own F", "neighbours_in_r²SCAN": "2 Ga at 1.91 to 1.96 Å, 1 Zn at 2.23 Å and 3 O at 2.41 to 2.46 Å", "Bader_charge_in_r²SCAN_e": -0.8, "against": "the line of F_O(+1) in the same crystal", "shift_eV": {"r²SCAN": -1.86, "HSE06": -1.92, "PBEsol": -1.7}, "agreement_between_methods": "The three methods agree on the sign. They span 0.22 eV, or 12% of their mean size.", "parts_in_r²SCAN_eV": {"initial_state": -2.29, "screening": 0.43}, "alignment_and_images_included_in_r²SCAN_eV": -0.74, "reference_sites_in_r²SCAN": [{"neighbours": "1 Zn at 2.15 Å, 3 In at 2.29 to 2.31 Å and 1 O at 2.78 Å", "Bader_charge_e": -0.81}]}, {"line": "O 1s", "atom": "O1", "which": "part of the defect itself, on no site of O's own or sharing one", "neighbours_in_r²SCAN": "1 Ga at 1.81 Å and 2 Zn at 1.97 to 2.00 Å", "Bader_charge_in_r²SCAN_e": -1.29, "against": "the mean line of O's sites in the perfect crystal", "shift_eV": {"r²SCAN": -1.96, "HSE06": -2.01, "PBEsol": -1.82}, "agreement_between_methods": "The three methods agree on the sign. They span 0.19 eV, or 10% of their mean size.", "parts_in_r²SCAN_eV": {"initial_state": -2.1, "screening": 0.14}, "alignment_and_images_included_in_r²SCAN_eV": -0.48, "reference_sites_in_r²SCAN": [{"share": 0.25, "neighbours": "2 Ga at 1.88 to 2.15 Å and 2 Zn at 1.97 to 1.98 Å", "Bader_charge_e": -1.3, "shift_from_the_mean_eV": 0.07}, {"share": 0.25, "neighbours": "2 Ga at 1.89 to 1.90 Å and 2 Zn at 1.99 to 2.34 Å", "Bader_charge_e": -1.3, "shift_from_the_mean_eV": 0.27}, {"share": 0.25, "neighbours": "1 Zn at 1.98 Å and 3 In at 2.15 to 2.17 Å", "Bader_charge_e": -1.28, "shift_from_the_mean_eV": -0.24}, {"share": 0.25, "neighbours": "1 Ga at 1.94 Å and 3 In at 2.21 to 2.23 Å", "Bader_charge_e": -1.3, "shift_from_the_mean_eV": -0.1}]}], "structure_in_r²SCAN": {"shape": "One O lies between the sites, with 1 Ga at 1.81 Å and 2 Zn at 1.97 to 2.00 Å. One F lies between the sites, with 1 Ga at 1.87 Å, 2 Zn at 1.99 to 2.18 Å and 2 O at 2.37 to 2.42 Å. One F lies between the sites, with 2 Ga at 1.91 to 1.96 Å, 1 Zn at 2.23 Å and 3 O at 2.41 to 2.46 Å. A 4-fold site of O is empty, 1.43 Å from the O, 1.57 Å from the F and 1.52 Å from the F. Of the host's other atoms, these have drawn together: In–O from 3.38 to 2.39 Å. The empty site of O is of kind 2 of 4, which has 2 Ga at 1.90 Å and 2 Zn at 1.99 to 2.34 Å in the perfect crystal.", "largest_force_eV_per_Å": 0.04, "triplet_above_the_closed_shell_at_this_structure_and_k_point_eV": 2.49, "nearest_and_most_shifted_atoms": {"columns": "atom, x, y and z (Å from the defect's middle), Bader charge (e), and initial-state shift (eV; F 1s, Ga 2p, O 1s and Zn 2p) from its own site in the perfect crystal, or for one of the defect's own atoms from its reference", "rows": ["O1 -0.074 1.388 0.559 -1.29 -2.10", "F2 1.324 -0.740 -0.139 -0.80 -2.51", "F3 -1.230 -0.704 -0.470 -0.80 -2.29", "Ga4 -1.671 1.191 -0.272 +1.94 -1.07", "Ga5 0.034 -2.098 -0.177 +2.01 -0.89", "Zn6 1.741 1.201 -0.179 +1.38 -1.37", "Zn7 0.047 0.234 2.189 +1.35 -0.93", "Zn8 3.250 -1.755 -0.173 +1.38 -0.80", "Zn9 -3.187 -1.743 -0.188 +1.37 -0.52", "O10 1.667 -3.073 0.100 -1.30 -0.90", "O11 -3.275 0.325 0.273 -1.30 -0.65", "O12 3.526 0.221 0.183 -1.31 -1.01", "O13 -1.611 -3.015 0.185 -1.30 -0.80", "O14 0.064 -1.972 -2.136 -1.28 -0.66", "Zn15 0.007 3.772 -0.154 +1.36 -0.72", "O16 -1.860 3.086 0.058 -1.30 -0.84", "O17 1.912 1.148 2.207 -1.31 -1.17", "O18 -1.784 1.047 2.602 -1.31 -1.22"]}, "references": {"F_O(+1)": "One F lies on a 4-fold site of O, with 1 Zn at 2.15 Å, 3 In at 2.29 to 2.31 Å and 1 O at 2.78 Å. The site of O that holds F is of kind 3 of 4, which has 1 Zn at 1.98 Å and 3 In at 2.15 to 2.17 Å in the perfect crystal."}, "primitive_cell_Å": ["6.6346 0.0248 0.0275", "-1.6479 2.8543 0.0000", "1.6985 0.9806 8.6074"], "supercell_matrix": [[-2, -3, 1], [0, 3, -1], [-1, -3, -1]], "nearest_image_Å": 13.2}, "run_times": ["r²SCAN relaxation in VASP, with core levels and a triplet's single point, 2 runs (168 to 170 atoms): 3,416 to 5,028 s each on 16 vCPUs (AMD EPYC).", "r²SCAN relaxation of the perfect cell in VASP, with core levels (168 atoms): 1,183 s on 16 vCPUs (AMD EPYC).", "r²SCAN single point in VASP, and its Bader charges in critic2, 3 runs (168 to 170 atoms): 760 to 1,949 s each on 16 vCPUs (AMD EPYC).", "r²SCAN single points without a core hole and with each, in VASP, from a semilocal warm-up, 3 runs (168 to 170 atoms): 1,199 to 4,501 s each on 16 vCPUs (AMD EPYC).", "HSE06 single point without a core hole, in VASP, from a semilocal warm-up, 3 runs (168 to 170 atoms): 2,533 to 3,777 s each on 16 vCPUs (AMD EPYC, Intel Xeon).", "HSE06 single point with a core hole, in VASP, from a semilocal warm-up, 8 runs (168 to 170 atoms): 2,173 to 3,860 s each on 16 vCPUs (AMD EPYC, Intel Xeon).", "PBEsol single points without a core hole and with each, in VASP, from a semilocal warm-up, 3 runs (168 to 170 atoms): 424 to 3,202 s each on 16 vCPUs (AMD EPYC).", "PBEsol single point without a core hole, in VASP, from a semilocal warm-up (168 atoms): 293 s on 16 vCPUs (AMD EPYC)."]}